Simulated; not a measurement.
{"formula": "NbGa3", "space_group": "I4/mmm", "property": "optical response and colour of a metal", "method": {"name": "r²SCAN", "program": "dft", "known_error": "In our tests on 21 metals, its reflectance near 633 nm missed the measured one by 4 percentage points in the median, but by 19 to 28 in copper, TiN and AuAl₂, and in an earlier test by 38 in VN."}, "notes": ["The spectrum is that of independent particles, without local fields or spin–orbit coupling. The free electrons' damping isn't calculated, but taken as 0.1 eV. The transitions between bands are smeared by 0.1 eV, and their lifetimes, which would smooth peaks and dips, are left out.", "A reflectance is a flat surface's at normal incidence, and the colour is that of its mirror reflection in daylight. They and ε are means over polarisations. The film is free-standing and has that mean ε, and the sunlight is AM1.5G. The sphere is far smaller than the wavelength, and a value for a range is a mean over photon energy. The dip is the lowest clear local minimum from 390 to 750 nm, and its place is only rough.", "The lowest plasmon is taken as the first energy at which ε₁ rises through zero with an ε₂ under 2, or under 5 if that zero is sharp. The strongest peak of energy loss can lie far higher. Over 8 eV ε₁ often grazes zero, so the plasmon can be many eV wide, and another zero could have counted. Its energy hasn't been tested against measurement."], "structure": {"cell": {"a": 3.791, "c": 8.721}, "sites": [["Nb", "2a", 0, 0, 0], ["Ga", "2b", 0, 0, 0.5], ["Ga", "4d", 0, 0.5, 0.25]], "relaxed_in": "r²SCAN", "starting_structure": "a measured one from the Crystallography Open Database"}, "values": {"unscreened_plasma_energy_of_free_electrons_eV": 2.15, "least_unscreened_plasma_energy_over_polarisations_eV": 2.08, "polarisation_of_plasmon_and_onset": "none, as they are those of the mean ε", "lowest_plasmon_eV": 15.92, "interband_onset_eV": null, "reflectance_percent": {"450 nm": 56, "550 nm": 51, "633 nm": 53, "650 nm": 53}, "permittivity_at_633_nm": {"ε1": 19, "ε2": 25}, "dip_in_reflectance": {"wavelength_nm": 550, "reflectance_percent": 51}, "interband_ε2": {"0.5 eV": 5.7, "0.75 eV": 9.9, "1 eV": 11, "1.25 eV": 12, "1.5 eV": 15, "2 eV": 24, "3 eV": 34, "5 eV": 18}, "colour_CIELAB": {"L*": 77, "a*": 2, "b*": -4, "C*": 5}, "sunlight_absorbed_by_an_opaque_piece_percent": 48, "daylight_through_a_10_nm_film_percent": 18, "width_of_hyperbolic_range_eV": 0.0, "absorption_of_a_small_sphere_in_water_um2_per_um3": {"400 to 700 nm": 5.2, "700 to 1350 nm": 1.5}, "mean_interband_ε2_from_800_to_2500_nm": 11}, "ground_state": {"method": "r²SCAN", "program": "dft", "energy_above_hull_meV_per_atom": 0, "magnetic_order": "none"}, "notes_on_the_results": {"notes": ["The free electrons' plasma energy is 2.15 eV (2.1 across c and 2.3 along c). The mean ε₁ first rises through zero at 0.37 eV, but with an ε₂ of 13 that is too damped to count as a plasmon. The lowest zero that is sharp, or has little loss, is the plasmon at 15.92 eV.", "Up to 8 eV, the mean ε₂ of the transitions between bands has local peaks of 28 at 1.8 eV and 38 at 3.1 eV. It is already over 1 at 0.3 eV, the lowest energy that is looked at, so no onset is given. A clear window, in which it stays under 1 just above the plasmon, is looked for only where the plasmon lies under 5 eV.", "At 633 nm, depending on the polarisation, it reflects 49% across c and 59% along c, a contrast of 10 points.", "The absorption of a small sphere of it in water has no strong, clear peak between 0.5 and 5 eV, but rises to 28 μm² per μm³ by 5 eV. The sphere's plasmon needs ε₁ near −3.5 and a small ε₂.", "From 3.81 eV to 4.51 eV, ε₁ is negative for one polarisation and positive for another, and that is the widest of several such stretches. But to count as hyperbolic it has to be larger in size than ε₂ in both, and no such range is 0.05 eV wide. Within that stretch it comes nearest at 4.36 eV, where ε is −6.2 + 25i across c and 2.4 + 19i along c."]}, "run_times": {"this_property": ["r²SCAN single point with independent-particle optics (4 atoms, 972 k-points, 25 empty bands): 11 min on 4 vCPUs (Intel Xeon)."]}}